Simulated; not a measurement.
{"material": "amorphous Zr₇₆La₁₆Hf₈ oxide", "nominal_atomic_percent": {"Hf": 2.74, "La": 5.48, "O": 65.75, "Zr": 26.03}, "how_its_cells_were_made": "The learned potential PET-MAD-S 1.6 cooled 6 melts of about 101 atoms (starting temperature 3600 to 4300 K) at 81 to 240 K/ps, with its pressure corrected to DFT's, to 45% of their starting temperature, and then to 300 K in a few ps. VASP, in r²SCAN+rVV10 without spin, then relaxed each glass's atoms and volume at 0 K. Springs kept the hot anions from pairing. So fast a quench leaves more disorder than a real glass has, and the composition may really crystallise or unmix.", "cell": "Number 3 of 6. One cell's values scatter about the glass's.", "atoms_in_the_cell": {"Hf": 3, "La": 4, "O": 64, "Zr": 26}, "structure": {"method": "A learned potential's quench, last relaxed in r²SCAN+rVV10 by our DFT code.", "cubic_cell_side_angstrom": 10.739, "positions_angstrom": {"Hf": [[1.03, 4.19, 10.69], [10.22, 7.08, 8.03], [0.33, 7.56, 0.78]], "La": [[4.25, 5.8, 9.6], [3.58, 5.37, 2.5], [8.2, 4.63, 6.79], [2.33, 8.85, 8.51]], "O": [[3.23, 8.94, 3.36], [3.55, 3.05, 1.95], [7.97, 0.14, 1.27], [5.27, 7.0, 1.9], [8.54, 7.16, 6.69], [7.07, 9.45, 6.97], [3.86, 8.24, 10.22], [2.91, 0.05, 10.0], [0.64, 1.31, 8.23], [3.06, 6.16, 7.49], [0.57, 2.59, 1.49], [1.99, 2.37, 10.41], [5.57, 1.3, 10.7], [0.81, 8.07, 6.93], [1.2, 7.28, 2.64], [1.09, 6.09, 5.11], [5.66, 4.22, 0.03], [3.72, 6.73, 4.39], [8.19, 9.98, 4.72], [1.48, 10.1, 4.79], [6.5, 6.55, 10.09], [3.41, 1.74, 4.48], [9.04, 8.61, 8.81], [7.19, 3.62, 4.97], [5.64, 4.11, 3.06], [5.41, 10.01, 4.6], [10.11, 0.04, 6.19], [6.21, 5.79, 7.5], [5.22, 10.63, 8.62], [6.86, 9.06, 10.29], [9.15, 8.16, 0.87], [1.62, 4.37, 3.38], [0.51, 1.67, 4.39], [9.8, 3.77, 10.09], [10.61, 0.12, 2.13], [2.59, 5.38, 0.42], [6.16, 1.38, 6.48], [8.16, 0.6, 8.69], [10.21, 8.39, 4.28], [2.97, 0.31, 7.18], [1.98, 2.86, 6.56], [4.48, 2.88, 8.42], [7.82, 5.74, 1.47], [7.54, 3.24, 8.92], [10.69, 5.6, 1.21], [2.47, 0.64, 2.05], [8.78, 5.99, 4.13], [0.47, 9.47, 10.56], [8.58, 5.97, 8.96], [9.02, 2.35, 6.89], [0.75, 6.98, 9.61], [5.14, 8.03, 7.82], [3.5, 8.56, 6.11], [9.61, 3.79, 3.03], [1.82, 4.16, 8.78], [9.92, 1.06, 10.57], [4.38, 4.42, 5.66], [5.21, 9.92, 1.9], [5.68, 1.47, 3.15], [7.2, 8.49, 2.96], [6.22, 7.29, 5.08], [10.53, 5.18, 7.26], [8.61, 1.25, 3.56], [7.64, 3.09, 1.4]], "Zr": [[9.36, 1.95, 1.82], [3.86, 0.09, 3.35], [4.69, 6.47, 6.28], [8.28, 7.9, 4.85], [7.07, 7.58, 1.06], [5.44, 2.75, 1.37], [0.04, 5.63, 3.35], [7.07, 10.66, 3.04], [2.64, 2.1, 8.55], [5.03, 9.86, 6.72], [8.16, 0.44, 6.54], [1.25, 0.94, 6.18], [1.69, 4.83, 6.77], [1.84, 8.05, 4.8], [7.73, 4.75, 10.37], [5.3, 2.89, 4.91], [1.23, 0.58, 0.46], [9.59, 2.18, 8.82], [10.24, 10.46, 4.07], [8.94, 9.92, 10.38], [7.13, 7.66, 8.34], [5.09, 8.11, 3.56], [1.86, 2.44, 3.12], [4.8, 9.96, 10.55], [6.06, 1.78, 8.76], [7.73, 4.45, 3.14]]}}, "density": {"method": "The volume that VASP's r²SCAN+rVV10 gave after the learned potential's quench.", "known_error": "It was 4% from the measured density (root mean square) in 45 oxide glasses and dense films.", "g_per_cm3": 6.02}, "thermal_conductivity": {"method": "Calculated by the harmonic theory of Allen and Feldman, in r²SCAN+rVV10 without spin, by our plane-wave PAW DFT code. That relaxed the cell's atoms again at its volume, to 0.003 eV/Å, and found its force constants by perturbation theory, at 500 eV and Γ. They were interpolated to 4×4×4 wavevectors, with the long-ranged forces of the Born charges. A mode's diffusivity sums its couplings to the others by the heat flux, and we gave that sum's delta function a Gaussian's standard deviation of 1.1 meV, which is four spacings of the lower half of the modes. The modes have Bose–Einstein statistics, and the structure is frozen at every temperature. Anharmonicity, the long free paths of sound waves, any electrons' heat and a film's interfaces are left out.", "known_error": "It usually reads low, and it failed its check on films. For about 55 bulk oxide glasses at room temperature, it gave a median 0.8 of the measured value, and 0.65 to 1.1 for eight in ten. About a quarter of those were measured as diffusivities, which we multiplied by our own heat capacities. For 19 oxide and nitride films the median was 0.8 too, but that range was 0.5 to 1.6, and it predicted the changes between one laboratory's films no better than assuming none. In–Zn and In–Ga–Zn oxides read 0.45 to 0.75, and no oxide of Hf or Zr could be checked. Other temperatures are nearly unchecked, and the cold values can be much lower still, as Si₃N₄'s was at 100 K.", "at_300_k_w_per_m_k": 0.948, "along_x_y_and_z_at_300_k_w_per_m_k": [0.958, 0.987, 0.899], "by_temperature_w_per_m_k": {"100 K": 0.45, "150 K": 0.647, "200 K": 0.786, "250 K": 0.882, "300 K": 0.948, "400 K": 1.03, "500 K": 1.07, "600 K": 1.1}}, "dielectric_response": {"method": "Perturbation theory in r²SCAN+rVV10 by our DFT code, on a shifted 2×2×2 mesh, with the ions' part from the harmonic modes at Γ. One soft mode can dominate that part in a cell.", "known_error": "These weren't themselves checked against measurements. In 356 oxide cells both constants were a median 2% above those of a method in VASP, whose static constant erred by about 25% against measured oxides. That one was 1.6 to 1.8 times too high for five of nine films with much La or Zr, and only 0.4 to 0.6 of the four highest measured constants, those of Nb₂O₅, SrTa₂O₆, LaLuO₃ and a bismuth borate.", "electronic_dielectric_constant": 4.68, "static_dielectric_constant": 25.5, "mean_born_charges_e": {"Hf": 5.13, "La": 4.32, "O": -2.61, "Zr": 5.16}}, "notes_on_the_results": {"remarks": ["1 of the 6 melts showed Bragg peaks at first, and ended amorphous only when cooled again, faster."]}, "run_times": ["r²SCAN+rVV10 relaxation, perturbation theory with a field and Allen–Feldman sums in our DFT code (97 atoms): 548 s on 16 vCPUs (AMD EPYC)."]}